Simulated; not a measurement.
{"formula": "C11H8BrN3O3", "space_group": "P2_1", "property": "spin–orbit splittings at the band edges", "method": {"name": "r²SCAN with spin–orbit coupling", "program": "dft", "known_error": "In our tests on 11 semiconductors with no atom heavier than tellurium, r²SCAN's split-off energies were typically 5% under the measured ones (in Carrier and Wei, arXiv:cond-mat/0403409), while its gaps are usually too narrow, and its spin splittings have had only one test against measurement (Sakano et al., arXiv:1205.3005)."}, "notes": ["The bands, and so the gap, were made self-consistent with spin–orbit coupling, with no atom moved.", "Coordinates of k are in the reciprocal axes of the conventional cell.", "The remaining notes are on the crystal's structure and ground state.", "In a crystal of molecules, the gap in r²SCAN+rVV10 was typically 35 to 45% narrower than by G₀W₀ in our tests."], "values": {"r²SCAN_gap_without_the_coupling_eV": 2.25, "r²SCAN_gap_with_the_coupling_eV": 2.25, "valence_top_at": "near k = (0, 0.25, 0)", "conduction_bottom_at": "near k = (0.5, 0.25, 0)", "valence_spin_splitting_meV": 0, "conduction_spin_splitting_meV": 0}, "structure": {"cell": {"a": 9.348, "b": 5.039, "c": 12.644, "beta": 110.97}, "sites": [["C", "2a", 0.0422, 0.0037, 0.1791], ["C", "2a", 0.0461, 0.6774, 0.317], ["C", "2a", 0.0887, 0.2831, 0.6793], ["C", "2a", 0.0925, 0.6115, 0.8167], ["C", "2a", 0.114, 0.7883, 0.2454], ["C", "2a", 0.1594, 0.5, 0.7453], ["C", "2a", 0.2176, 0.0087, 0.0831], ["C", "2a", 0.2636, 0.6853, 0.2436], ["C", "2a", 0.2934, 0.7898, 0.1423], ["C", "2a", 0.3978, 0.7437, 0.357], ["C", "2a", 0.4152, 0.6847, 0.1162], ["H", "2a", 0.1, 0.5097, 0.3702], ["H", "2a", 0.1434, 0.7823, 0.8685], ["H", "2a", 0.1845, 0.2927, 0.9644], ["H", "2a", 0.2645, 0.5812, 0.7412], ["H", "2a", 0.2604, 0.4682, 0.242], ["H", "2a", 0.3405, 0.0917, 0.9793], ["H", "2a", 0.3681, 0.6746, 0.4278], ["H", "2a", 0.5032, 0.6552, 0.3557], ["O", "2a", 0.0999, 0.1243, 0.1043], ["O", "2a", 0.3428, 0.1582, 0.4124], ["O", "2a", 0.4922, 0.637, 0.6718], ["N", "2a", 0.2452, 0.1286, 0.9986], ["N", "2a", 0.4211, 0.0329, 0.3692], ["N", "2a", 0.4835, 0.0939, 0.9043], ["Br", "2a", 0.1752, 0.1354, 0.5782]], "relaxed_in": "r²SCAN+rVV10", "starting_structure": "a measured one from the Crystallography Open Database"}, "ground_state": {"method": "r²SCAN+rVV10", "program": "dft", "energy_above_hull_meV_per_atom": 414, "magnetic_order": "none"}, "notes_on_the_results": {"notes": ["Without the coupling, neither edge is a threefold level that lies clear of the other bands, so no split-off energy is given.", "Spins at the valence edge: the band's two branches lie within 1 meV of each other. The edge is a valley away from the k-points at which time reversal makes them meet, so it has no linear coefficient.", "Spins at the conduction edge: the band's two branches lie within 1 meV of each other. The edge is a valley away from the k-points at which time reversal makes them meet, so it has no linear coefficient."]}, "run_times": {"this_property": ["r²SCAN single point, 2 runs (52 atoms): 6 s (18 k-points) and 30 s (80 k-points) on 16 vCPUs (Intel Xeon).", "r²SCAN single point with band energies, 2 runs (52 atoms, 18 k-points): 10 s (bands at 29 k-points) and 34 s (bands at 56 k-points) on 16 vCPUs.", "r²SCAN+SOC single point with band energies (52 atoms, 18 k-points, with a search for the band edges over many further k-points): 3.0 min on 16 vCPUs (Intel Xeon).", "Together these used 70 vCPU-minutes."]}}